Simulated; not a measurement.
{"formula": "Rb2AuH3", "space_group": "C2/c", "property": "spin–orbit splittings at the band edges", "method": {"name": "r²SCAN with spin–orbit coupling", "program": "dft", "known_error": "In our tests on 11 semiconductors with no atom heavier than tellurium, r²SCAN's split-off energies were typically 5% under the measured ones (in Carrier and Wei, arXiv:cond-mat/0403409), while its gaps are usually too narrow, and its spin splittings have had only one test against measurement (Sakano et al., arXiv:1205.3005)."}, "notes": ["The bands, and so the gap, were made self-consistent with spin–orbit coupling, with no atom moved.", "The crystal has an inversion, which with time reversal keeps every level twofold, so no band's spins are split.", "Coordinates of k are in the reciprocal axes of the conventional cell.", "The remaining notes are on the crystal's structure and ground state.", "The gap in r²SCAN is typically 20 to 30% too narrow, by our tests."], "structure": {"cell": {"a": 11.166, "b": 7.189, "c": 7.997, "beta": 121.07}, "sites": [["Rb", "8f", 0.1659, 0.1768, 0.1854], ["Au", "4e", 0, 0.5601, 0.25], ["H", "4e", 0, 0.8276, 0.25], ["H", "8f", 0.16, 0.4899, 0.9356]], "relaxed_in": "r²SCAN", "starting_structure": "a calculated one from the Alexandria database"}, "values": {"r²SCAN_gap_without_the_coupling_eV": 1.36, "r²SCAN_gap_with_the_coupling_eV": 1.33, "valence_top_at": "near k = (0.96, 0, −0.42)", "conduction_bottom_at": "zone-boundary point k = (1, 0, 0)", "valence_spin_splitting_meV": 0, "valence_spin_splitting_coefficient_α_eV_Å": 0, "conduction_spin_splitting_meV": 0, "conduction_spin_splitting_coefficient_α_eV_Å": 0}, "ground_state": {"method": "r²SCAN", "program": "dft", "energy_above_hull_meV_per_atom": 42, "magnetic_order": "none"}, "notes_on_the_results": {"notes": ["Without the coupling, neither edge is a threefold level that lies clear of the other bands, so no split-off energy is given."]}, "run_times": {"this_property": ["r²SCAN+SOC single point with band energies (12 atoms, 36 k-points, with a search for the band edges over many further k-points): 22 s on 16 vCPUs (Intel Xeon)."]}}